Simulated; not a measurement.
{"formula": "KNa2Tl3Cl6", "space_group": "C2/m", "property": "spin–orbit splittings at the band edges", "method": {"name": "r²SCAN with spin–orbit coupling", "program": "dft", "known_error": "In our tests on 11 semiconductors with no atom heavier than tellurium, r²SCAN's split-off energies were typically 5% under the measured ones (in Carrier and Wei, arXiv:cond-mat/0403409), while its gaps are usually too narrow, and its spin splittings have had only one test against measurement (Sakano et al., arXiv:1205.3005)."}, "notes": ["The bands, and so the gap, were made self-consistent with spin–orbit coupling, with no atom moved.", "The crystal has an inversion, which with time reversal keeps every level twofold, so no band's spins are split.", "Coordinates of k are in the reciprocal axes of the conventional cell.", "The remaining notes are on the crystal's structure and ground state.", "Without spin–orbit coupling, the gap in r²SCAN+rVV10 of a halide of Tl or Pb is typically about 10% too narrow.", "With spin–orbit coupling a gap in r²SCAN+rVV10 is usually too narrow, so it needn't be nearer the real one than the gap without."], "structure": {"cell": {"a": 18.935, "b": 4.227, "c": 8.748, "beta": 105.85}, "sites": [["K", "2a", 0, 0, 0], ["Na", "4i", 0.3282, 0, 0.6629], ["Tl", "2c", 0, 0, 0.5], ["Tl", "4i", 0.3367, 0, 0.1778], ["Cl", "4i", 0.1712, 0, 0.1093], ["Cl", "4i", 0.1759, 0, 0.5617], ["Cl", "4i", 0.4804, 0, 0.7462]], "relaxed_in": "r²SCAN+rVV10", "starting_structure": "a calculated one from the Alexandria database"}, "values": {"r²SCAN_gap_without_the_coupling_eV": 3.59, "r²SCAN_gap_with_the_coupling_eV": 3.4, "valence_top_at": "zone-boundary point k = (1, 0, −0.5)", "conduction_bottom_at": "zone-boundary point k = (0.5, 0.5, 0)", "valence_spin_splitting_meV": 0, "valence_spin_splitting_coefficient_α_eV_Å": 0, "conduction_spin_splitting_meV": 0, "conduction_spin_splitting_coefficient_α_eV_Å": 0}, "ground_state": {"method": "r²SCAN+rVV10", "program": "dft", "energy_above_hull_meV_per_atom": 36, "magnetic_order": "none"}, "notes_on_the_results": {"notes": ["Without the coupling, neither edge is a threefold level that lies clear of the other bands, so no split-off energy is given."]}, "run_times": {"this_property": ["r²SCAN single point, 2 runs (12 atoms): 5 s (36 k-points) and 13 s (135 k-points) on 4 vCPUs (AMD EPYC).", "r²SCAN single point with band energies (12 atoms, 36 k-points, bands at 66 k-points): 5 s on 16 vCPUs (AMD EPYC).", "r²SCAN single point with band energies, 2 runs (12 atoms, 36 k-points): 6 s (bands at 11 k-points) and 14 s (bands at 32 k-points) on 4 vCPUs.", "r²SCAN+SOC single point with band energies (12 atoms, 36 k-points, with a search for the band edges over many further k-points): 16 s on 16 vCPUs (Intel Xeon).", "Together these used 8.1 vCPU-minutes."]}}